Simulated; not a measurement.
{"compound": "Yb2(dme)2(C3HF6O)6", "formula": "C26H26F36O10Yb2", "g_per_mol": 1528.5, "ligands_with_charges_guessed_from_their_bond_lengths": {"dme": "COCCOC, bound by 2 O", "C3HF6O": "[O-]C(C(F)(F)F)C(F)(F)F, bound 4 by 1 O, 2 by 1 O to 2 metal atoms"}, "crystal": "The start is a measured structure (at 100 K, Kuzyaev et al., 2016, doi:10.1039/c5dt04636j; COD 7038111). Some of its sites were disordered, and only one of each was kept. As it's used here, it's in P2_1/c and is made of molecules, with 2 C26H26F36O10Yb2 in a primitive cell.", "method": "Plane-wave PAW DFT in VASP 6.6.1, at 520 eV, without spin–orbit coupling. rev-vdW-DF2 relaxed the crystal, with its cell and in its starting symmetry unless a mode at Γ proved clearly unstable, and the free molecule. r²SCAN-D4, r²SCAN+rVV10 and, in all but the dearest crystals, PBE0-D4 are single points on those structures. The compound is taken to stay this crystal and to evaporate whole: melting, other crystal forms, the loss of a ligand and decomposition weren't calculated, so a value doesn't show that it can be sublimed. Each molecule is in a cube that keeps it over 9 Å from its images, with a dipole correction. The crystal's k-mesh is 2×2×1 for its energies, in a primitive cell of 9.8×13.0×18.1 Å, and repeats over at least 10.5 Å for its relaxation. PBE0's exact exchange is cut off at 7 Å in both phases. No other size of molecule was tried in the vapour. Its vibrations weren't calculated, so it has no vapour pressure, and the crystal's stability is untested.", "known_errors": ["In a check against measurements, rev-vdW-DF2 met our marks for enthalpies and temperatures, but missed our mark for changes between like compounds. They're mostly halides, carbonyls, cyclopentadienyls and β-diketonates, with no amide or alkoxide. Some vibrations, single points and gases' shapes were redone after its first scores.", "On 69 measured crystals the enthalpy's mean error was 13% in rev-vdW-DF2, 13% in r²SCAN-D4, 19% in r²SCAN+rVV10 and 11% in PBE0-D4, with biases of +8%, +3%, +17% and +3%. Part of that is the measurements', as two of one compound differ by 13% on average, in the 39 that have several. In rev-vdW-DF2 the change between 92 like pairs was off by 14 kJ/mol (81% of its mean size), with the right sign in 40 of the 53 changes of 10 kJ/mol or more.", "On 29, the kelvins at which a measured pressure is reached were off by 8%, 12%, 8% and 12%, in that order of methods, and the pressures by a mean 1.0, 1.6, 1.0 and 1.7 powers of ten. For the 16 metal-organics, hypothetical packings included, log10 of the calculated pressure over the measured one averaged +1.2, +1.9, +0.1 and +2.4, and 9 M(acac)3's entropies of sublimation were 12 to 20% too high, which r²SCAN+rVV10's high enthalpies offset.", "Hypothetical packings were off by 24% in 25 enthalpies and 15% in 6 temperatures, in rev-vdW-DF2. The worst temperature, ZrBr4's, was off by -44%.", "A second DFT program, our DFT code, repeated 44 early crystals' static energies on the same structures. It differed by a mean 1.5% in r²SCAN+rVV10, but was always lower in rev-vdW-DF2: by 4 to 7% for compounds with carbon, and by up to 18% for halides.", "In small crystals, 680 eV (six tested) or finer grids (five) moved the static energies by 0.6% at most. Another 3 Å on the least vacuum and the mesh's least repeat (eleven) moved them by up to 0.3%, or 2% in SbI3. A larger cell for the vibrations moved six crystals' entropies by up to 1.6%, and their lowest optical modes by up to 7%, but in 39 whose first cell had forces of over 0.04 eV/Å it moved the entropy by up to 6%, and in 17 of those a low mode by 10 to 58%. ", "For a random 30 early molecules of over 35 atoms, a longer search of the gas's shapes, from another seed, gained at most 0.6 kJ/mol (0.3% of the static energy). "], "spin": {"net_unpaired_electrons": "0", "about": "No other spin of the crystal's own molecule was calculated. The monomer's spin was chosen separately. The 4f shell of Yb is held in the core, and isn't counted."}, "sublimation": [{"change": "Yb2(dme)2(C3HF6O)6, crystal → Yb2(dme)2(C3HF6O)6, gas", "static_energy_kJ_per_mol": {"rev-vdW-DF2": 179.6, "r²SCAN-D4": 169.1, "r²SCAN+rVV10": 217.4, "PBE0-D4": 146.1, "range": "71.3 kJ/mol, 40% of their mean size"}, "enthalpy_at_298_K_kJ_per_mol_guessed_as_2RT_less": {"rev-vdW-DF2": 174.6, "r²SCAN-D4": 164.2, "r²SCAN+rVV10": 212.5, "PBE0-D4": 141.2, "range": "71.3 kJ/mol, 41% of their mean size"}}, {"change": "1/2 Yb2(dme)2(C3HF6O)6, crystal → YbC13F18H13O5 (the monomer), gas", "static_energy_kJ_per_mol": {"rev-vdW-DF2": 179.7, "r²SCAN-D4": 176.7, "r²SCAN+rVV10": 211.5, "PBE0-D4": 157.7, "range": "53.8 kJ/mol, 30% of their mean size"}, "enthalpy_at_298_K_kJ_per_mol_guessed_as_2RT_less": {"rev-vdW-DF2": 174.8, "r²SCAN-D4": 171.7, "r²SCAN+rVV10": 206.5, "PBE0-D4": 152.7, "range": "53.8 kJ/mol, 30% of their mean size"}}], "parts_of_the_first_static_energy_kJ_per_mol": {"parting_the_rigid_molecules_in_rev-vdW-DF2": 188.8, "their_relaxing_in_the_gas_in_rev-vdW-DF2": -9.2, "the_D4_term_of_r²SCAN-D4": 101.7, "the_D4_term_of_PBE0-D4": 151.8}, "in_rev-vdW-DF2": {"mean_bonds_Å": {"measured": {"Yb–O": 2.245, "Yb to Yb (bridged, and perhaps no bond)": 3.729}, "relaxed_crystal": {"Yb–O": 2.241, "Yb to Yb (bridged, and perhaps no bond)": 3.762}, "gas": {"Yb–O": 2.237, "Yb to Yb (bridged, and perhaps no bond)": 3.698}}, "crystal": {"density_g_per_cm3": 2.313, "short_contacts_between_molecules_Å": {"F···C": 2.94, "F···F": 2.67, "F···H": 2.47}, "space_group": "P2_1/c", "hall_symbol": "-P 2ybc", "cell_Å_and_degrees": [9.801, 18.069, 13.016, 90.0, 107.755, 90.0], "fractional_sites": "Yb 0.5383 0.0389 0.6400; F 0.8058 0.8471 0.8405; F 0.6627 0.8751 0.9357; F 0.8957 0.8870 0.0068; F 0.7581 0.1031 0.9097; F 0.6240 0.0268 0.9676; F 0.8560 0.0305 0.0478; F 0.9464 0.0980 0.7551; F 0.9430 0.1602 0.6090; F 0.0121 0.2143 0.7672; F 0.8147 0.3147 0.6633; F 0.5889 0.2839 0.6313; F 0.7050 0.2492 0.5197; F 0.8684 0.0152 0.5683; F 0.9842 0.9123 0.6285; F 0.8650 0.9245 0.4563; F 0.8130 0.7870 0.5659; F 0.5982 0.7999 0.5830; F 0.6367 0.8297 0.4308; O 0.6699 0.9804 0.7720; O 0.6659 0.1313 0.6490; O 0.4300 0.0912 0.7605; O 0.3525 0.9633 0.6628; O 0.6079 0.9554 0.5364; C 0.4398 0.1666 0.7989; C 0.3376 0.8874 0.6255; C 0.7852 0.8962 0.9143; C 0.7535 0.0336 0.9492; C 0.9162 0.1652 0.7053; C 0.7183 0.2589 0.6260; C 0.8619 0.9407 0.5577; C 0.6960 0.8311 0.5410; C 0.3175 0.0516 0.7880; C 0.3340 0.9704 0.7685; C 0.7760 0.9757 0.8683; C 0.7594 0.1871 0.6931; C 0.7276 0.9107 0.5816; H 0.4719 0.1665 0.8876; H 0.3354 0.1944 0.7658; H 0.5205 0.1948 0.7706; H 0.2298 0.8673 0.6208; H 0.4205 0.8528 0.6812; H 0.3504 0.8869 0.5448; H 0.2132 0.0732 0.7379; H 0.3286 0.0612 0.8738; H 0.4281 0.9462 0.8288; H 0.2365 0.9406 0.7699; H 0.8849 0.9876 0.8625; H 0.7603 0.2027 0.7762; H 0.7542 0.9087 0.6704"}, "gas": {"Yb2(dme)2(C3HF6O)6": {"search": "The learned potential OrbMol-v2 relaxed 40 shaken starts, with any groups turned, and no other isomer tried. DFT relaxed the shape that it has in the crystal's start, and the potential's lowest. The first ended lower, by 0.5 kJ/mol.", "ligand_atoms_at_bonding_distance": "Yb has 6 O (×2)", "dipole_D": 0.0, "structure_Å": "Yb -0.500 -1.101 -1.399; Yb 0.500 1.101 1.399; F -3.610 -3.820 0.679; F -2.263 -5.210 -0.356; F -4.403 -5.177 -0.854; F -2.658 -2.815 -3.868; F -1.853 -4.707 -3.108; F -4.013 -4.486 -3.446; F -4.104 -0.301 -2.511; F -3.818 1.869 -2.718; F -4.577 0.689 -4.407; F -2.523 1.965 -5.658; F -0.515 1.170 -5.267; F -1.388 2.654 -3.908; F 3.610 3.820 -0.679; F 2.263 5.210 0.356; F 4.403 5.177 0.854; F 2.658 2.815 3.868; F 1.853 4.707 3.108; F 4.013 4.486 3.446; F 4.104 0.301 2.511; F 3.818 -1.869 2.718; F 4.577 -0.689 4.407; F 2.523 -1.965 5.658; F 0.515 -1.170 5.267; F 1.388 -2.654 3.908; F -3.346 1.078 -0.108; F -4.688 -0.085 1.178; F -3.299 1.369 2.064; F -3.388 -1.457 3.198; F -1.468 -2.341 2.610; F -1.535 -0.281 3.357; F 3.346 -1.078 0.108; F 4.688 0.085 -1.178; F 3.299 -1.369 -2.064; F 3.388 1.457 -3.198; F 1.468 2.341 -2.610; F 1.535 0.281 -3.357; O -1.982 -2.546 -1.193; O -1.423 0.101 -2.788; O 1.982 2.546 1.193; O 1.423 -0.101 2.788; O 0.383 -2.437 -3.131; O 0.963 -2.785 -0.590; O -0.383 2.437 3.131; O -0.963 2.785 0.590; O -1.139 -0.303 0.616; O 1.139 0.303 -0.616; C 0.405 -2.139 -4.543; C 1.063 -3.068 0.827; C -0.405 2.139 4.543; C -1.063 3.068 -0.827; C -3.341 -4.392 -0.533; C -2.907 -3.841 -2.997; C -3.697 0.680 -3.369; C -1.680 1.565 -4.667; C 3.341 4.392 0.533; C 2.907 3.841 2.997; C 3.697 -0.680 3.369; C 1.680 -1.565 4.667; C -3.432 0.426 1.076; C -2.203 -1.200 2.589; C 3.432 -0.426 -1.076; C 2.203 1.200 -2.589; C 1.177 -3.601 -2.818; C 0.908 -3.988 -1.383; C -1.177 3.601 2.818; C -0.908 3.988 1.383; C -3.074 -3.276 -1.568; C -2.251 0.392 -3.838; C 3.074 3.276 1.568; C 2.251 -0.392 3.838; C -2.372 -0.695 1.149; C 2.372 0.695 -1.149; H -0.088 -2.955 -5.094; H 1.446 -2.020 -4.882; H -0.134 -1.199 -4.684; H 2.010 -3.596 1.022; H 0.205 -3.678 1.149; H 1.067 -2.109 1.355; H 0.088 2.955 5.094; H -1.446 2.020 4.882; H 0.134 1.199 4.684; H -2.010 3.596 -1.022; H -0.205 3.678 -1.149; H -1.067 2.109 -1.355; H 2.239 -3.352 -2.981; H 0.887 -4.431 -3.485; H -0.084 -4.451 -1.261; H 1.689 -4.689 -1.041; H -2.239 3.352 2.981; H -0.887 4.431 3.485; H 0.084 4.451 1.261; H -1.689 4.689 1.041; H -4.015 -2.682 -1.608; H -2.358 -0.448 -4.560; H 4.015 2.682 1.608; H 2.358 0.448 4.560; H -2.794 -1.540 0.576; H 2.794 1.540 -0.576"}, "YbC13F18H13O5 (the monomer)": {"search": "The learned potential OrbMol-v2 relaxed 48 shaken starts, with its groups turned and its ligands swung about the metal. DFT relaxed the shape that it has in the crystal's start, and the potential's lowest. The second ended lower, by 4.0 kJ/mol. A longer search with the potential, from another seed, then proposed a form. DFT relaxed that, which lowered it by 3.8 kJ/mol.", "net_unpaired_electrons": 0, "ligand_atoms_at_bonding_distance": "Yb has 1 F and 5 O", "dipole_D": 6.44, "structure_Å": "Yb 0.116 0.234 -0.090; F 3.265 2.835 3.736; F 1.576 3.736 2.659; F 3.269 2.909 1.538; F 1.979 -0.997 2.548; F 3.668 0.163 1.769; F 3.284 0.093 3.934; F -2.899 -2.199 -1.043; F -1.272 -3.660 -0.859; F -3.209 -4.040 0.111; F -0.172 -3.942 1.759; F -2.184 -4.100 2.631; F -0.854 -2.463 3.230; F -0.652 1.069 -3.831; F -0.605 -0.620 -2.422; F -2.238 -0.439 -3.895; F -3.800 2.825 -1.654; F -2.026 3.306 -2.848; F -3.610 2.038 -3.699; O 1.001 1.280 1.428; O -0.876 -1.372 0.691; O -1.405 1.386 -0.937; O 1.914 -1.099 -0.731; O 1.551 1.383 -1.601; C 1.983 -2.535 -0.561; C 1.462 2.829 -1.639; C 2.474 2.715 2.634; C 2.682 0.162 2.720; C -2.297 -3.075 -0.178; C -1.255 -3.218 2.171; C -1.462 0.293 -3.073; C -2.915 2.321 -2.555; C 2.842 -0.598 -1.718; C 2.907 0.902 -1.565; C 1.721 1.367 2.584; C -1.811 -2.294 1.064; C -2.238 1.061 -1.973; H 2.993 -2.809 -0.221; H 1.747 -3.036 -1.514; H 1.239 -2.798 0.196; H 1.927 3.193 -2.569; H 1.966 3.258 -0.760; H 0.394 3.071 -1.626; H 2.484 -0.889 -2.722; H 3.838 -1.038 -1.540; H 3.374 1.191 -0.607; H 3.482 1.338 -2.401; H 1.092 1.345 3.501; H -2.726 -1.839 1.502; H -3.074 0.386 -1.683"}}}, "run_times": ["r²SCAN single point on a molecule, to choose its spin, in VASP (100 atoms): 255 s on 32 vCPUs (AMD EPYC).", "rev-vdW-DF2 relaxation of a crystal and its cell in VASP (200 atoms): 5,938 s on 16 vCPUs (AMD EPYC).", "single points on a crystal, up to r²SCAN+rVV10, in VASP (200 atoms): 2,511 s on 16 vCPUs (AMD EPYC).", "single points on a crystal, up to PBE0, in VASP (200 atoms): 18,809 s on 32 vCPUs (AMD EPYC).", "rev-vdW-DF2 single point on a molecule in its crystal's shape, in VASP (100 atoms): 704 s on 32 vCPUs (Intel Xeon).", "a search of a molecule's shapes, with the learned potential OrbMol-v2, 3 runs (50 to 100 atoms): 241 to 849 s each on 8 vCPUs (AMD EPYC, Intel Xeon).", "rev-vdW-DF2 relaxation of a molecule in VASP, 2 runs (100 atoms): 1,622 to 3,311 s each on 32 vCPUs (AMD EPYC).", "single points on a molecule, up to r²SCAN+rVV10, in VASP (100 atoms): 1,426 s on 32 vCPUs (AMD EPYC).", "single points on a molecule, up to PBE0, in VASP (100 atoms): 4,938 s on 32 vCPUs (AMD EPYC).", "r²SCAN single point on a molecule, to choose its spin, in VASP (50 atoms): 100 s on 16 vCPUs (AMD EPYC).", "rev-vdW-DF2 relaxation of a molecule in VASP, 3 runs (50 atoms): 1,648 to 6,014 s each on 16 vCPUs (AMD EPYC, Intel Xeon).", "single points on a molecule, up to r²SCAN+rVV10, in VASP (50 atoms): 1,150 s on 16 vCPUs (AMD EPYC).", "single points on a molecule, up to PBE0, in VASP (50 atoms): 2,060 s on 16 vCPUs (AMD EPYC)."]}